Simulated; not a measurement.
{"material": "amorphous Si₀.₉P₀.₁O₁.₇₆N₀.₂ on GaN", "family": "amorphous insulators on GaN and silicon carbide", "design": {"channel": "GaN", "host": "Si", "guest": "P", "share": 0.1, "nitrogen": 0.1}, "what": "one cell of amorphous Si₀.₉P₀.₁O₁.₇₆N₀.₂", "formula": "N8O70P4Si36", "method": "Quenched from the melt with the learned potential PET-MAD, which also gave the vibrations, and relaxed with its cell in r²SCAN (our DFT code). The gap with vibrations is from one snapshot, so its difference from the gap at rest is noisy. A gap is at Γ. It passes over one filled level for every 20 anions, and up to as many empty ones that are spread over fewer than ten atoms. The optical permittivity is from r²SCAN in VASP.", "check_against_measurements": {"summary": "Barriers for holes were compared with 18 photoemission values from three groups, mostly of simple oxides on GaN. A change of insulator within one group's values was 0.63 eV off, against 1.03 eV for predicting no change, but among the metal oxides alone it was hardly better than predicting no change. Barriers for electrons failed the same check (1.6 eV off, no better than no change), and oxynitrides, the interface's own dipole and the other properties are unchecked.", "properties": {"barrier for holes": {"bar": "missed, with an error in a change of 0.63 eV, where 0.5 was allowed and predicting no change gives 1.03", "least_change_taken_as_resolved": "0.65 eV"}}, "failed": {"barrier for electrons": "an error in a change of 1.63 eV, against a bar of 0.50 and 1.60 for predicting no change"}}, "known_limit": "Against 12 measured cases on GaN and SiC, ten of this method's conduction edges were within about 0.8 eV, as often high as low. MgO's was about 3 eV too low, and that of an oxide of Al and Ti 1.5 eV too high. So a change in the barrier for electrons between insulators was no better than predicting none.", "caveats": ["By our own rule, a cell is partly crystallised if its cations' strongest Bragg peak is over half a perfect crystal's. Glassy ones have 0.15 to 0.4 of it, and some lie between.", "The hybrid's gaps of these glasses can miss those of real films by about 2 eV either way. Silica's is 9.9 eV against a measured 8.9 (Afanas'ev and Stesmans, 2000), and MgO's barriers on GaN are 2.3 eV for holes and 0.1 for electrons, against a measured 1.2 and 2.8 (Supardan and colleagues, 2019)."], "quench_ps": 13.8, "partly_crystallised": false, "density_g_cm3": 2.325, "optical_permittivity_zz": 2.292, "gap_ev": {"r2scan": 4.854, "hse06": 5.889, "dielectric_dependent_pbe0": 8.488, "dielectric_dependent_pbe0_with_vibrations": 7.839}, "cations": {"P": {"anions_around": 3.75, "median_bond_angstrom": 1.57}, "Si": {"anions_around": 4.0, "median_bond_angstrom": 1.624}}, "largest_force_left_ev_angstrom": 0.041, "structure_from_learned_potential": {"lattice_angstrom": [[12.003, 0.0, 0.0], [0.0, 12.003, 0.0], [0.0, 0.0, 12.003]], "sites_fractional": [["Si", 0.1053, 0.2357, 0.2854], ["O", 0.85, 0.9398, 0.589], ["Si", 0.2267, 0.6182, 0.0067], ["O", 0.6359, 0.2094, 0.3029], ["O", 0.9292, 0.3181, 0.5552], ["O", 0.4092, 0.331, 0.6429], ["O", 0.2858, 0.621, 0.8831], ["Si", 0.9296, 0.0904, 0.9203], ["O", 0.9382, 0.4713, 0.4145], ["P", 0.2841, 0.2049, 0.8978], ["N", 0.6524, 0.4375, 0.3613], ["O", 0.4618, 0.3184, 0.4169], ["O", 0.7128, 0.0907, 0.5042], ["N", 0.5154, 0.7457, 0.6086], ["Si", 0.7208, 0.1912, 0.0247], ["O", 0.0054, 0.37, 0.8059], ["O", 0.1882, 0.2758, 0.8461], ["O", 0.5672, 0.3692, 0.7914], ["O", 0.2953, 0.9752, 0.7256], ["O", 0.764, 0.6345, 0.3344], ["O", 0.997, 0.0862, 0.0364], ["O", 0.9881, 0.7744, 0.9276], ["O", 0.1472, 0.623, 0.4764], ["O", 0.4861, 0.5219, 0.0332], ["O", 0.9457, 0.507, 0.6531], ["Si", 0.0221, 0.6482, 0.8909], ["Si", 0.6764, 0.3913, 0.8662], ["O", 0.1402, 0.9379, 0.0998], ["Si", 0.6157, 0.98, 0.1118], ["Si", 0.2974, 0.8582, 0.3826], ["Si", 0.3819, 0.7777, 0.6028], ["O", 0.6787, 0.509, 0.9312], ["Si", 0.8326, 0.0703, 0.5691], ["O", 0.7351, 0.9349, 0.1515], ["O", 0.1668, 0.8236, 0.374], ["O", 0.0041, 0.1538, 0.8291], ["Si", 0.7698, 0.1931, 0.2746], ["Si", 0.233, 0.6475, 0.7616], ["O", 0.5269, 0.7484, 0.1777], ["O", 0.9493, 0.9376, 0.1948], ["O", 0.6595, 0.5478, 0.1575], ["Si", 0.6134, 0.5644, 0.0327], ["Si", 0.0239, 0.2234, 0.5331], ["O", 0.5657, 0.8905, 0.0239], ["Si", 0.8981, 0.4484, 0.5406], ["O", 0.3557, 0.6507, 0.5169], ["N", 0.4074, 0.347, 0.1497], ["O", 0.2762, 0.5196, 0.0798], ["Si", 0.672, 0.1841, 0.6007], ["O", 0.2371, 0.5477, 0.6696], ["P", 0.5123, 0.7698, 0.0422], ["O", 0.3589, 0.7628, 0.311], ["O", 0.2672, 0.2254, 0.0293], ["P", 0.2266, 0.9678, 0.8247], ["Si", 0.461, 0.6828, 0.2771], ["Si", 0.5943, 0.3061, 0.3849], ["Si", 0.9224, 0.3885, 0.3018], ["Si", 0.9808, 0.8689, 0.8314], ["Si", 0.911, 0.461, 0.7771], ["N", 0.6513, 0.3023, 0.5206], ["O", 0.3855, 0.135, 0.1724], ["Si", 0.2453, 0.8702, 0.0532], ["Si", 0.5028, 0.6413, 0.5186], ["Si", 0.4818, 0.27, 0.744], ["O", 0.9774, 0.7061, 0.3598], ["O", 0.1041, 0.2299, 0.4246], ["O", 0.6731, 0.3007, 0.9664], ["O", 0.8114, 0.8487, 0.3387], ["O", 0.7813, 0.2165, 0.1424], ["O", 0.5362, 0.6661, 0.388], ["O", 0.9259, 0.8033, 0.7277], ["N", 0.5594, 0.1719, 0.6799], ["O", 0.2939, 0.7526, 0.703], ["O", 0.3286, 0.9767, 0.323], ["O", 0.08, 0.1084, 0.2385], ["O", 0.0355, 0.8085, 0.5436], ["O", 0.2381, 0.7377, 0.0714], ["O", 0.0949, 0.5944, 0.9898], ["Si", 0.3974, 0.4826, 0.1281], ["O", 0.8115, 0.0686, 0.3032], ["O", 0.8119, 0.1478, 0.9373], ["Si", 0.4249, 0.3952, 0.5258], ["Si", 0.6556, 0.4455, 0.5073], ["O", 0.3034, 0.4478, 0.4896], ["O", 0.235, 0.2528, 0.2385], ["O", 0.7919, 0.1568, 0.6693], ["O", 0.2623, 0.8833, 0.9178], ["O", 0.902, 0.967, 0.8739], ["O", 0.352, 0.9262, 0.1115], ["O", 0.8354, 0.7335, 0.523], ["O", 0.102, 0.6689, 0.7829], ["O", 0.79, 0.4006, 0.7897], ["O", 0.8422, 0.2817, 0.3441], ["O", 0.8396, 0.4626, 0.2245], ["O", 0.4178, 0.5618, 0.2375], ["O", 0.9533, 0.1089, 0.5227], ["Si", 0.083, 0.7386, 0.4374], ["Si", 0.827, 0.9466, 0.249], ["O", 0.9202, 0.5666, 0.8609], ["N", 0.528, 0.5012, 0.544], ["O", 0.5301, 0.9887, 0.2168], ["N", 0.032, 0.34, 0.2383], ["Si", 0.727, 0.5202, 0.2702], ["O", 0.1013, 0.9327, 0.8042], ["Si", 0.3969, 0.0057, 0.2106], ["Si", 0.9103, 0.8208, 0.5951], ["Si", 0.8448, 0.7267, 0.3866], ["P", 0.3273, 0.2488, 0.1493], ["N", 0.3985, 0.2232, 0.8486], ["O", 0.0975, 0.2313, 0.6482], ["O", 0.2266, 0.0818, 0.8949], ["O", 0.7695, 0.4928, 0.5554], ["Si", 0.0711, 0.2573, 0.778], ["O", 0.6171, 0.697, 0.0011], ["O", 0.6257, 0.0981, 0.0484], ["Si", 0.2519, 0.5625, 0.5362], ["Si", 0.0427, 0.0204, 0.1445], ["O", 0.3323, 0.8657, 0.5125]]}, "structure_after_r2scan": {"lattice_angstrom": [[12.014, -0.326, 0.292], [-0.326, 12.057, 0.068], [0.292, 0.068, 11.688]], "sites_fractional": [["Si", 0.0946, 0.2259, 0.281], ["O", 0.8366, 0.9303, 0.5929], ["Si", 0.2231, 0.6191, 0.0156], ["O", 0.6153, 0.1937, 0.3268], ["O", 0.9121, 0.3039, 0.562], ["O", 0.3973, 0.3559, 0.6527], ["O", 0.2828, 0.6206, 0.8869], ["Si", 0.9472, 0.0968, 0.9262], ["O", 0.9378, 0.4519, 0.4075], ["P", 0.2894, 0.2065, 0.8945], ["N", 0.6559, 0.4239, 0.3685], ["O", 0.4496, 0.3231, 0.4278], ["O", 0.7356, 0.0994, 0.5016], ["N", 0.5272, 0.7581, 0.599], ["Si", 0.7268, 0.1851, 0.0138], ["O", 0.0178, 0.3783, 0.8155], ["O", 0.2036, 0.2816, 0.8404], ["O", 0.5765, 0.3819, 0.7798], ["O", 0.2876, 0.9863, 0.7191], ["O", 0.7745, 0.6191, 0.3434], ["O", 0.0231, 0.0811, 0.0336], ["O", 0.9775, 0.7766, 0.9416], ["O", 0.1485, 0.6373, 0.479], ["O", 0.4872, 0.5217, 0.0401], ["O", 0.9563, 0.4985, 0.6442], ["Si", 0.0216, 0.6565, 0.9016], ["Si", 0.6823, 0.3843, 0.8617], ["O", 0.1413, 0.9292, 0.1172], ["Si", 0.6236, 0.9572, 0.087], ["Si", 0.3078, 0.8691, 0.3829], ["Si", 0.3949, 0.7865, 0.5996], ["O", 0.6874, 0.4869, 0.947], ["Si", 0.8348, 0.0611, 0.5871], ["O", 0.7254, 0.8975, 0.1416], ["O", 0.1751, 0.8372, 0.3798], ["O", 0.0199, 0.1568, 0.8216], ["Si", 0.7456, 0.1811, 0.2745], ["Si", 0.2356, 0.6595, 0.7675], ["O", 0.5235, 0.7461, 0.1589], ["O", 0.9347, 0.93, 0.1828], ["O", 0.6621, 0.5473, 0.1652], ["Si", 0.6182, 0.5574, 0.0374], ["Si", 0.0209, 0.2272, 0.5416], ["O", 0.5668, 0.8757, 0.995], ["Si", 0.896, 0.4358, 0.539], ["O", 0.3619, 0.6613, 0.5171], ["N", 0.3991, 0.3531, 0.1648], ["O", 0.2704, 0.5198, 0.0864], ["Si", 0.6837, 0.1781, 0.6014], ["O", 0.2292, 0.561, 0.6733], ["P", 0.5157, 0.752, 0.0176], ["O", 0.366, 0.773, 0.3109], ["O", 0.2734, 0.2333, 0.0265], ["P", 0.2198, 0.9727, 0.8247], ["Si", 0.4598, 0.6892, 0.2714], ["Si", 0.579, 0.3013, 0.3932], ["Si", 0.9188, 0.371, 0.2906], ["Si", 0.9705, 0.8732, 0.8448], ["Si", 0.9238, 0.4611, 0.7778], ["N", 0.6281, 0.298, 0.5407], ["O", 0.397, 0.1421, 0.1589], ["Si", 0.2442, 0.8704, 0.0562], ["Si", 0.5107, 0.6529, 0.5115], ["Si", 0.4789, 0.2924, 0.7368], ["O", 0.9811, 0.7151, 0.3624], ["O", 0.092, 0.2311, 0.4229], ["O", 0.666, 0.2715, 0.9367], ["O", 0.8032, 0.8385, 0.3417], ["O", 0.7374, 0.2242, 0.1439], ["O", 0.5429, 0.6745, 0.3752], ["O", 0.9148, 0.807, 0.7407], ["N", 0.5545, 0.2149, 0.634], ["O", 0.3091, 0.7625, 0.7092], ["O", 0.3421, 0.9866, 0.3176], ["O", 0.0628, 0.0942, 0.2522], ["O", 0.0306, 0.8147, 0.5505], ["O", 0.242, 0.7386, 0.0785], ["O", 0.0893, 0.6013, 0.0015], ["Si", 0.3885, 0.4861, 0.1364], ["O", 0.7814, 0.0542, 0.2801], ["O", 0.8497, 0.1763, 0.9573], ["Si", 0.4137, 0.4126, 0.5269], ["Si", 0.6501, 0.4491, 0.5145], ["O", 0.2975, 0.4627, 0.4888], ["O", 0.2296, 0.2276, 0.2383], ["O", 0.7722, 0.1348, 0.6925], ["O", 0.2507, 0.8851, 0.9157], ["O", 0.8978, 0.9752, 0.8864], ["O", 0.355, 0.9334, 0.0986], ["O", 0.8324, 0.7263, 0.5319], ["O", 0.1081, 0.6911, 0.7937], ["O", 0.8012, 0.3964, 0.7878], ["O", 0.8298, 0.265, 0.3384], ["O", 0.8402, 0.4504, 0.2176], ["O", 0.4058, 0.5672, 0.2461], ["O", 0.9619, 0.1036, 0.5604], ["Si", 0.0847, 0.7494, 0.4417], ["Si", 0.8105, 0.9303, 0.2395], ["O", 0.9268, 0.5688, 0.859], ["N", 0.5274, 0.5129, 0.5417], ["O", 0.5375, 0.9905, 0.1914], ["N", 0.0285, 0.325, 0.2243], ["Si", 0.7336, 0.5106, 0.2708], ["O", 0.0932, 0.9393, 0.8106], ["Si", 0.4066, 0.0124, 0.1951], ["Si", 0.9033, 0.8179, 0.6044], ["Si", 0.8466, 0.723, 0.3911], ["P", 0.3274, 0.2472, 0.1508], ["N", 0.4077, 0.2194, 0.8404], ["O", 0.1047, 0.2617, 0.6419], ["O", 0.2279, 0.085, 0.8992], ["O", 0.7693, 0.4803, 0.5614], ["Si", 0.0838, 0.2709, 0.7788], ["O", 0.6278, 0.6852, 0.9893], ["O", 0.6602, 0.0665, 0.0123], ["Si", 0.2491, 0.577, 0.5365], ["Si", 0.042, 0.0108, 0.1489], ["O", 0.3466, 0.8764, 0.5131]]}, "run_times": ["r²SCAN and HSE06 on the channel's crystal in our DFT code (4 atoms): 11 s on 16 vCPUs (Intel Xeon).", "melt, quench and vibrations of the glass with PET-MAD, 6 runs (118 atoms): 2,451 to 3,202 s each on 4 vCPUs (AMD EPYC).", "r²SCAN relaxation of the glass in our DFT code, 5 runs (118 atoms): 135 to 715 s each on 16 vCPUs (AMD EPYC, Intel Xeon).", "levels of the glass in our DFT code, once with HSE06 and twice with dielectric-dependent PBE0, 5 runs (118 atoms): 357 to 1,189 s each on 16 vCPUs (AMD EPYC, Intel Xeon).", "r²SCAN relaxation of the glass in our DFT code, with no result: 418 s on 16 vCPUs (Intel Xeon).", "melt and quench of the insulator on the channel with PET-MAD, 10 runs (298 atoms): 1,027 to 4,419 s each on 16 vCPUs (AMD EPYC, Intel Xeon).", "r²SCAN relaxation of the stack in our DFT code, 10 runs (388 atoms): 448 to 1,323 s each on 16 vCPUs (AMD EPYC, Intel Xeon)."]}